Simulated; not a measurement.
{"formula": "Co6ZnIn5", "space_group": "Cmmm", "property": "magnetic ground state among collinear orders", "method": {"name": "r²SCAN", "program": "dft", "known_error": "On metals of V to Ni other than oxides and halides in our tests, it told rightly whether a magnet has a net moment or is an antiferromagnet in 82 of 96, made strong magnets' net moments 14% too large on average, and gave moments to 13 of 22 that have no magnetic order. Its competing phases and elements may have used any of our builds. Put on one zero, their energies agreed within 0.13 meV per atom in nine of ten, but about one magnetic run in fifty ended in another state."}, "notes": ["The moments are spins alone, and a site's is that within a sphere whose radius is about 0.4 of its atom's shortest bond.", "A label such as Co1 counts that element's sites, in the structure's order.", "r²SCAN puts the magnetic metals Cr, Fe and Co too low in energy beside many of their compounds, so one that has been made can seem unstable, most of all where that element is among its competing phases.", "Plain r²SCAN's moments in the antiferromagnetic metals that we tested were about right where the measured ones are large, but 1 to 2 μB too high where those are about 2 μB or less. Plain r²SCAN also gives moments, small or large, to many metals that have no magnetic order."], "caution": "Some of these results are doubtful; see the notes after them.", "values": {"magnetic_order": "antiferromagnetic", "kind_of_order_is_decided_in_this_method": true, "net_moment_μB_per_formula_unit": 0.0, "site_moments_μB": {"Co1": [1.45, -1.45], "Co2": [1.28, -1.28]}, "list_of_orders": [{"order": "the ground state's order (spins opposed in none of the Co1–Co1 pairs at 2.97 Å, all of the Co1–Co2 pairs at 3.04 Å and 2/3 of the Co2–Co2 pairs at 3.15 Å)", "energy_meV_per_magnetic_atom": -65}, {"order": "spins opposed in all of the Co1–Co1 pairs at 2.97 Å, half of the Co1–Co2 pairs at 3.04 Å and 2/3 of the Co2–Co2 pairs at 3.15 Å", "energy_meV_per_magnetic_atom": -64}, {"order": "spins opposed in all of the Co1–Co1 pairs at 2.97 Å, half of the Co1–Co2 pairs at 3.04 Å and 1/3 of the Co2–Co2 pairs at 3.15 Å", "energy_meV_per_magnetic_atom": -56}, {"order": "parallel spins (1.0 μB on Co)", "energy_meV_per_magnetic_atom": 0}]}, "structure": {"cell": {"a": 4.312, "b": 12.947, "c": 6.361}, "sites": [["Co", "4k", 0, 0, 0.2433], ["Co", "8n", 0, 0.3367, 0.2445], ["Zn", "2b", 0.5, 0, 0], ["In", "2c", 0.5, 0, 0.5], ["In", "4i", 0, 0.1643, 0], ["In", "4j", 0, 0.1679, 0.5]], "relaxed_in": "r²SCAN", "starting_structure": "a guess, made by putting other elements into a known structure and scaling its cell"}, "ground_state": {"method": "r²SCAN", "program": "dft", "energy_above_hull_meV_per_atom": 198}, "notes_on_the_results": {"notes": ["By their coarse meshes of k-points, the list's energies can be several meV off.", "Spins are opposed in all of the Co1–Co2 pairs at 3.02 Å and in none of the Co1–Co1 pairs at 3.10 Å. The spins form alternating (100) layers, 2.2 Å apart.", "This is the lowest state found from 35 collinear starts. The list's distances and energies, per Co, are from rougher runs with fewer k-points, on the structure relaxed from parallel spins. With the two compared states relaxed and with the full k-points, this state lies 77 meV per Co below parallel spins. The list leaves out further states, from −51 up."]}}